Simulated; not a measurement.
{"formula": "CaSb2", "space_group": "P2_1/m", "property": "phonon-limited electrical resistivity", "method": {"name": "Harmonic phonons and their coupling to the electrons by linear response in PBEsol, with spin–orbit coupling, and then the Boltzmann equation, whose result our own script scales to the converged plasma energy", "program": "dft", "known_error": "In our tests on 16 heavy metals it gave 0.6 to 1.3 times the measured resistivities, and typically 0.85 times."}, "notes": ["The mesh of phonons stands for a supercell 12 Å wide. The electrons' smearing of 0.4 eV, with which the phonons were calculated, can hide a weak charge-density wave. For the sums over the Fermi surface, the phonons and their coupling were interpolated onto a much denser mesh.", "The resistivity that is given without an axis is the inverse of the conductivity's mean over directions, the mean free path is a mean too, and the plasma energy a root mean square.", "In our tests on 19 superconductors, which were without spin–orbit coupling, λ in PBEsol missed the value inferred from experiment by a factor of 1.4 on average.", "It's in PBEsol since we don't run r²SCAN's linear response with spin–orbit coupling."], "caution": "Some of these results are doubtful; see the notes after them.", "structure": {"cell": {"a": 4.724, "b": 4.187, "c": 9.069, "beta": 106.37}, "sites": [["Ca", "2e", 0.0635, 0.25, 0.2148], ["Sb", "2e", 0.4825, 0.25, 0.8843], ["Sb", "2e", 0.7038, 0.25, 0.4824]], "relaxed_in": "r²SCAN+rVV10", "starting_structure": "a calculated one from the Materials Project"}, "values": {"resistivity_300K_microohm_cm": 36, "resistivity_by_axis_300K_microohm_cm": {"a": 26, "b": 130, "c": 26}, "resistivity_rise_300K_percent_per_K": 0.34, "resistivity_77K_microohm_cm": 7.7, "resistivity_of_8nm_wire_along_best_of_three_axes_300K_microohm_cm": 46, "current_weighted_mean_free_path_300K_nm": 7.4, "drude_lifetime_300K_fs": 7.0, "electronic_thermal_conductivity_by_wiedemann_franz_300K_W_per_m_K": 21, "plasma_energy_eV": 4.4, "plasma_energy_by_axis_eV": {"a": 5.6, "b": 1.8, "c": 4.9}, "root_mean_square_fermi_speed_1e6_m_per_s": 0.9, "states_of_both_spins_at_fermi_level_per_eV_per_atom": 0.25, "electron_phonon_coupling_lambda": 0.45, "transport_electron_phonon_coupling": 0.67, "phonon_energy_below_which_half_of_the_transport_coupling_lies_meV": 9.0, "phonon_energy_below_which_half_of_the_resistivity_at_77K_lies_meV": 8.4}, "measured": ["Measured: electron–phonon coupling constant 0.458 (monoclinic, single crystal, by McMillan's formula, specific heat and Tc)."], "ground_state": {"method": "r²SCAN+rVV10", "program": "dft", "energy_above_hull_meV_per_atom": 0, "magnetic_order": "none"}, "notes_on_the_results": {"notes": ["A separate calculation in r²SCAN, without spin–orbit coupling, gave 170 μΩ cm at 300 K, so either value may be well off.", "The values aren't for the structure given, but for the one to which it relaxes again in PBEsol without dispersion forces or spin–orbit coupling, where its volume is 5.6% smaller, its cell's proportions change by 7%, its atoms move by up to 0.22 Å and its space group becomes Cmcm. Any axes are those of the new cell.", "In μΩ cm, the resistivity is 1207 times the transport coupling, λ_tr, over the square of the plasma energy in eV, times 0.99 for how fully 300 K excites the phonons, and times 0.87 for the rest: the current favours the states that scatter least, and the bands change within kT of the Fermi level. The rise with temperature and the value at 77 K are by Ziman's formula, which at 77 K lay 10 to 80% above the full Boltzmann equation in our tests.", "The wire is a square one along a, the best of three directions at right angles, whose walls scatter every electron diffusely. Wires in other directions may differ: in our two tests on cubic metals, they gave up to 7% more in NiAl, and about twice as much in ReO₃.", "The mean free path isn't scaled to the converged plasma energy, and its convergence with the mesh for the Fermi surface wasn't checked. With an eighth of the points on the mesh for the Fermi surface, the resistivity comes out 2% lower, and changes by up to 3% along single directions, and the wire's differs by 1%. The full mesh's density of states is within 3% of the converged one. The phonons' own mesh wasn't refined. At q = (0, 1, 0), q = (0, 1, 0.5), q = (0.5, 0.5, 0), q = (0.5, 0.5, 0.5), q = (0.5, −0.5, 0) and q = (0.5, −0.5, 0.5) in the reciprocal axes of the cell that it relaxes to, in another space group, where a distortion would double the primitive cell, the phonons are merely interpolated, so an instability there could be missed.", "In PBEsol the crystal relaxed again into space group Cmcm. So a difference from a value for the structure given may be partly the structure's."]}, "run_times": {"this_property": ["PBEsol single point (6 atoms, 48 k-points): 4 s on 4 vCPUs (AMD EPYC).", "PBEsol relaxation, 2 runs (6 atoms, 7 steps): 18 s (224 k-points) and 21 s (252 k-points) on 4 vCPUs (AMD EPYC).", "PBEsol relaxation (6 atoms, 540 k-points, 6 steps): 16 s on 16 vCPUs (AMD EPYC).", "PBEsol+SOC DFPT electron–phonon coupling with its ground state, Boltzmann resistivity and Eliashberg equations (6 atoms, 324 k-points, 12-point q-mesh, 6,144-point fine k- and q-mesh): 58 min on 60 vCPUs (Intel Xeon).", "Together these used 58 vCPU-hours."]}}